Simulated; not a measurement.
{"formula": "Ba2YGaTe5", "space_group": "Cmc2_1", "property": "relaxed structure and ground state", "method": {"name": "r²SCANh", "program": "dft", "in_general": "The crystal is relaxed with density functional theory in a plane-wave PAW code, using r²SCANh, a hybrid of r²SCAN with a tenth of exact exchange, with spin. DFT starts from a learned potential's guess (PET-MAD or PET-OMat) where that lies near the starting structure, and from the starting structure too where the guess goes far. A few collinear magnetic orders are tried wherever a moment survives, and the relaxation keeps the starting symmetry unless such an order lowers it. All this is at 0 K, for perfectly ordered crystals, without zero-point energy, spin–orbit coupling, a Hubbard U or long-range dispersion forces. Here r²SCAN relaxes each crystal first and searches its magnetic orders. r²SCANh then relaxes it again on a coarser k-mesh, and its energy is corrected to the usual mesh by the change that r²SCAN shows between the two. That leaves an error of about 2 meV per atom in an insulator, and up to 20 in a metal. Where both functionals give a crystal no moments and a gap of over 0.15 eV, and r²SCAN shows that the coarser mesh displaces its structure, that is corrected in the same way.", "caveats": ["Spin–orbit coupling, which is left out, may narrow this gap. In our tests on 257 tellurides, pooled over methods from PBE and r²SCAN to hybrids and G₀W₀, it took 0.2 eV off the gap in the median, and up to 0.6."]}, "structure": {"cell": {"a": 4.483, "b": 20.408, "c": 14.264}, "sites": [["Ba", "4a", 0, 0.1219, 0], ["Ba", "4a", 0, 0.1261, 0.3609], ["Y", "4a", 0, 0.2042, 0.6608], ["Ga", "4a", 0, 0.4389, 0.2599], ["Te", "4a", 0, 0.046, 0.6535], ["Te", "4a", 0, 0.2965, 0.0165], ["Te", "4a", 0, 0.3131, 0.3142], ["Te", "4a", 0, 0.3506, 0.6792], ["Te", "4a", 0, 0.4997, 0.9173]], "relaxed_in": "r²SCANh", "starting_structure": "a measured one from the Crystallography Open Database", "before_relaxation": {"space_group": "Cmc2_1", "cell": {"a": 4.441, "b": 20.035, "c": 14.053}, "sites": [["Ba", "4a", 0, 0.1209, 0], ["Ba", "4a", 0, 0.1275, 0.3618], ["Y", "4a", 0, 0.2049, 0.6622], ["Ga", "4a", 0, 0.4413, 0.2583], ["Te", "4a", 0, 0.0449, 0.6501], ["Te", "4a", 0, 0.296, 0.0171], ["Te", "4a", 0, 0.3128, 0.3164], ["Te", "4a", 0, 0.3527, 0.6797], ["Te", "4a", 0, 0.4982, 0.919]]}}, "values": {"volume_Å3_per_atom": 36.25, "density_g_per_cm3": 5.45, "formation_energy_eV_per_atom": -1.609, "band_gap_eV": 1.25, "least_direct_gap_eV": 1.25, "magnetic_order": "none"}, "measured": ["Measured at 153 K: a = 4.441 Å, b = 20.035 Å and c = 14.053 Å (Yin et al., Inorganic Chemistry, 2012; COD 4330899). The relaxed volume is 4.4% larger. In the measured cell, the relaxed fractional coordinates put every atom within 0.06 Å of its measured place."], "notes_on_the_results": {"notes": ["Relaxed Ba₂YGaTe₅: space group Cmc2_1, 18 atoms in the primitive cell, 36.25 Å³ per atom, 5.45 g/cm³", "Neighbours: Ba1 has 8 Te at 3.45 to 4.07 Å. Ba2 has 7 Te at 3.46 to 3.87 Å [2 more Te at 4.48 to 4.59 Å]. Y has 6 Te at 3.00 to 3.23 Å [YTe₆ octahedron, angles 85 to 95°]. Ga has 4 Te (1 at 2.57, 1 at 2.68 and 2 at 2.72 Å) [GaTe₄ tetrahedron, angles 102 to 116°]. Te1 has 2 Ga at 2.72 Å (111° apart), 1 Y at 3.23 Å and 1 Ba at 4.07 Å. Te2 has 2 Y at 3.04 Å (95° apart) and 3 Ba (2 at 3.53 and 1 at 3.57 Å). Te3 has 1 Ga at 2.68 Å, 2 Y at 3.15 Å and 3 Ba (2 at 3.72 and 1 at 3.87 Å). Te4 has 1 Y at 3.00 Å and 4 Ba (2 at 3.45 and 2 at 3.46 Å). Te5 has 1 Ga at 2.57 Å and 4 Ba (2 at 3.50 and 2 at 3.55 Å). The shortest Y–Ga distance is 3.94 Å.", "Formation energy: −1.609 eV per atom, from bcc Ba (space group Im-3m), hcp Y (space group P6_3/mmc, ferromagnetic in the lowest state that our search found in r²SCANh, unlike the real metal; the moments lower it by about 75 meV per atom), α-Ga (space group Cmce) and trigonal Te (space group P3_121).", "Magnetism: no moments.", "r²SCAN had relaxed the crystal to 36.34 Å³ per atom.", "Band gap (r²SCANh): 1.25 eV, direct, at Γ. Spin–orbit coupling, which is left out, may narrow this gap. In our tests on 257 tellurides, pooled over methods from PBE and r²SCAN to hybrids and G₀W₀, it took 0.2 eV off the gap in the median, and up to 0.6. On this structure r²SCAN's gap is 0.79 eV, and direct."]}, "run_times": {"this_calculation": ["r²SCAN single point, 2 runs (18 atoms, 20 k-points): 36 s and 77 s (spin-polarised) on 4 vCPUs (Intel Xeon).", "r²SCAN single point, 2 runs (18 atoms, 80 k-points): 26 to 31 s each on 16 vCPUs.", "r²SCAN relaxation, 2 runs (18 atoms): 30 s (40 k-points, 7 steps) and 33 s (81 k-points, 2 steps) on 16 vCPUs.", "r²SCANh relaxation (18 atoms, 20 k-points, 6 steps): 1.7 min on 32 vCPUs (AMD EPYC).", "r²SCAN single point with band energies, 2 runs (18 atoms, 40 k-points): 29 s (bands at 16 k-points) and 58 s (bands at 66 k-points) on 16 vCPUs (Intel Xeon).", "r²SCANh single point (18 atoms, 24 k-points): 25 s on 32 vCPUs (AMD EPYC).", "r²SCANh single point with band energies (18 atoms, 24 k-points, bands at 1 k-point): 65 s on 32 vCPUs (AMD EPYC).", "Together these used 2.8 vCPU-hours."]}}